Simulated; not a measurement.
{"formula": "Ba2Al3Si", "space_group": "Pmm2", "property": "electric field gradients and quadrupole couplings", "method": {"name": "r²SCAN", "program": "dft", "known_error": "In our tests on 74 crystals, 83 quadrupole couplings of various elements lay typically 10% from the measured ones, and within 25% four times in five, though small ones can be far off."}, "notes": ["The gradients are for atoms at rest. Vzz is the tensor's principal value of largest size. A coupling is the size of eQVzz/h, for the isotope's tabulated quadrupole moment Q (Stone, IAEA, INDC(NDS)-0833, 2021). A site's number counts its element's sites in the structure's order."], "caution": "Some of these results are doubtful; see the notes after them.", "values": {"sites": {"Ba1": {"Vzz_1e21_V_per_m2": -2.61, "asymmetry": 0.48, "isotope": "137Ba", "quadrupole_coupling_size_MHz": 14.9, "highest_NQR_line_MHz": 7.73}, "Ba2": {"Vzz_1e21_V_per_m2": 1.51, "asymmetry": 0.76, "isotope": "137Ba", "quadrupole_coupling_size_MHz": 8.62, "highest_NQR_line_MHz": 4.7}, "Al1": {"Vzz_1e21_V_per_m2": -0.94, "asymmetry": 0.56, "Vzz_axis": "along c (towards a neighbouring Al)", "isotope": "27Al", "quadrupole_coupling_size_MHz": 3.34, "highest_NQR_line_MHz": 0.949}, "Al2": {"Vzz_1e21_V_per_m2": 2.13, "asymmetry": 0.26, "Vzz_axis": "along b", "isotope": "27Al", "quadrupole_coupling_size_MHz": 7.56, "highest_NQR_line_MHz": 2.24}, "Al3": {"Vzz_1e21_V_per_m2": 2.14, "asymmetry": 0.58, "Vzz_axis": "along b", "isotope": "27Al", "quadrupole_coupling_size_MHz": 7.59, "highest_NQR_line_MHz": 2.15}, "Si": {"Vzz_1e21_V_per_m2": 0.64, "asymmetry": 0.83}}}, "structure": {"cell": {"a": 4.456, "b": 5.198, "c": 7.716}, "sites": [["Ba", "1a", 0, 0, 0], ["Ba", "1c", 0.5, 0, 0.4884], ["Al", "1b", 0, 0.5, 0.3235], ["Al", "1b", 0, 0.5, 0.6637], ["Al", "1d", 0.5, 0.5, 0.8331], ["Si", "1d", 0.5, 0.5, 0.1587]], "relaxed_in": "r²SCAN", "starting_structure": "a calculated one from the Alexandria database"}, "ground_state": {"method": "r²SCAN", "program": "dft", "energy_above_hull_meV_per_atom": 15, "magnetic_order": "none"}, "notes_on_the_results": {"notes": ["By Löwdin's projections, Al1's p orbital along the axis of Vzz holds 0.74 electrons, and the two across it 0.74 each on average; Al2's p orbital along the axis of Vzz holds 0.76 electrons, and the two across it 0.79 each on average; Al3's p orbital along the axis of Vzz holds 0.77 electrons, and the two across it 0.76 each on average. These counts move charge from anions to cations, so they compare only between sites with like neighbours, and to about 0.03 electron. In our tests an imbalance of under 0.2 electron followed the gradient poorly.", "At Ba1, Ba2 and Si, a coarser mesh of k-points may change the gradient by up to a quarter, or by 0.04 × 10²¹ V/m² where it is small.", "Where the asymmetry is near 1, Vzz's sign and axis say little."]}, "run_times": {"this_property": ["r²SCAN single point with electric field gradients (6 atoms, 2,288 k-points): 16 s on 16 vCPUs (AMD EPYC).", "r²SCAN single point with electric field gradients (6 atoms, 1,056 k-points): 26 s on 4 vCPUs (AMD EPYC).", "r²SCAN single point (6 atoms, 480 k-points): 21 s on 4 vCPUs (AMD EPYC).", "Together these used 7.4 vCPU-minutes."]}}